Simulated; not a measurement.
{"formula": "CsTlBeF4", "space_group": "P2_1/m", "property": "orbital make-up of the electronic states", "method": {"name": "r²SCAN, with Löwdin's projections of the states", "program": "our DFT code", "known_error": "In our tests on 61 crystals, our DFT code and VASP agreed within 0.05 eV on a centre and 1 point on a share nine times in ten, but another choice of orbitals often changes a share by 10 to 60% of itself, and typically moves a centre by 0.1 eV, or by 0.3 for an early metal's d and 0.7 for a metal's p."}, "notes": ["Our DFT code projects the states on free atoms' orbitals, made orthogonal by Löwdin's method, and our own script averages over energy, so counts and shares are approximate.", "A shell's centre is the mean energy of the middle 80% of its filled states, over all its element's atoms, and its marks are the means around their 10% and 90% points. Its count includes its share of the bonds, so a formally empty shell has one too.", "What a shell has below the lowest energy that is counted, as in the 2s bands of N, O and F, is left out, so its count can be short.", "Energies are from the valence-band top, and states are counted down to −12 eV, or −17 for Cs 5p and Tl 6s. A shell may have gaps between its marks, so its centre is a mean and needn't be a level. Weight in a distant band can pull a mark far out, and the centre too.", "The shares of the highest filled and the lowest empty state are means over any states that are degenerate with them. Those within 0.3 eV can differ, since a flatter band nearby can outweigh that state.", "The rest of the states lies in shells that aren't named, such as most elements' outer s, or in no orbital, as between the atoms. Most metals' empty p shells aren't projected on, so their neighbours' counts and shares take in part of that weight.", "The empty d shell of Cs isn't projected on, so the other atoms' shares take in part of that weight.", "These states are calculated without spin–orbit coupling, which would split Cs 5p and Tl 6p.", "The remaining notes are on the crystal's structure and ground state.", "Without spin–orbit coupling, the gap in r²SCAN of a halide of Tl or Pb is typically about 10% too narrow.", "With spin–orbit coupling a gap in r²SCAN is usually too narrow, so it needn't be nearer the real one than the gap without."], "structure": {"cell": {"a": 5.545, "b": 5.929, "c": 8.013, "beta": 104.33}, "sites": [["Cs", "2e", 0.2167, 0.25, 0.1145], ["Tl", "2e", 0.817, 0.25, 0.5029], ["Be", "2e", 0.3919, 0.25, 0.7244], ["F", "2e", 0.347, 0.25, 0.5209], ["F", "2e", 0.6758, 0.25, 0.8066], ["F", "4f", 0.2689, 0.0353, 0.7767]], "relaxed_in": "r²SCAN", "starting_structure": "a calculated one from the Alexandria database"}, "values": {"filled_shells": {"Cs 5p": {"electrons_per_atom": 5.9, "centre_eV": -5.94, "lower_mark_eV": -6.3, "upper_mark_eV": -4.8}, "Tl 6s": {"electrons_per_atom": 1.8, "centre_eV": -1.96, "lower_mark_eV": -4.6, "upper_mark_eV": -0.1}, "Tl 6p": {"electrons_per_atom": 0.5, "centre_eV": -3.12, "lower_mark_eV": -5.5, "upper_mark_eV": -1.4}, "F 2p": {"electrons_per_atom": 5.7, "centre_eV": -2.67, "lower_mark_eV": -4.3, "upper_mark_eV": -1.6}}, "shares_within_0.3_eV_of_the_valence_band_top_percent": {"Tl 6s": 55, "F 2p": 42, "Tl 6p": 1, "the rest": 2}, "shares_within_0.3_eV_of_the_conduction_band_bottom_percent": {"Tl 6p": 82, "F 2p": 6, "Tl 6s": 1, "the rest": 12}, "shares_of_the_highest_filled_state_percent": {"Tl 6s": 54, "F 2p": 43, "Tl 6p": 1, "the rest": 2}, "shares_of_the_lowest_empty_state_percent": {"Tl 6p": 81, "F 2p": 5, "the rest": 13}}, "ground_state": {"method": "r²SCAN", "program": "our DFT code", "energy_above_hull_meV_per_atom": 15, "magnetic_order": "none"}, "notes_on_the_results": {"notes": ["The highest energy at which Cs 5p holds most of the states is −5.56 eV, and the next band begins 0.75 eV above that."]}, "run_times": {"this_property": ["Our DFT code, r²SCAN single point with density of states (14 atoms, 100 k-points, 770-point k-mesh for the density of states): 46 s on 16 vCPUs (Intel Xeon)."]}}